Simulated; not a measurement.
{"formula": "RaCuP2O7", "space_group": "P-1", "property": "Bader charges", "method": {"name": "r²SCAN+U (U = 3 eV on Cu), with Bader's analysis of the density", "program": "our DFT code", "known_error": "In our tests on over 100 crystals, our DFT code's and VASP's mean charges of an element differed by 0.01 e in the median, and by about 0.3 e at most, in perchlorates, where our DFT code's match a calculation with all the electrons."}, "notes": ["Sites are numbered by element in the order of the structure's list, and are given only where an element's atoms differ by 0.05 e or more.", "A Bader charge is not an oxidation state: in a salt it's usually smaller, and in an alloy it also counts how the atoms share the space.", "Our own script averages the atoms' charges, and gives any maximum of the density on a bond between two like atoms of a non-metal or metalloid to those atoms.", "The values leave out spin–orbit coupling.", "The remaining notes are on the crystal's structure and ground state.", "Nearly all the compounds of Ra from which the hull is built are copies of like elements' compounds, so a missing competing phase is likelier than usual.", "In our tests on ten oxides and oxychlorides of divalent Cu, the gap in r²SCAN with a U missed measured ones by 0.4 eV on average, and was from 1.0 too narrow to 0.4 too wide.", "r²SCAN+U can choose the wrong magnetic order, or give one to a crystal that really has none."], "values": {"mean_charges_e": {"Ra": 1.75, "Cu": 1.33, "P": 3.86, "O": -1.54}, "charges_of_unlike_sites_e": {"O1": -1.52, "O2": -1.51, "O3": -1.57, "O4": -1.61, "O5": -1.58, "O6": -1.51, "O7": -1.51}, "mean_basin_volumes_Å3": {"Ra": 27.2, "Cu": 10.5, "P": 2.8, "O": 15.1}}, "structure": {"cell": {"a": 5.247, "b": 7.544, "c": 7.763, "alpha": 102.78, "beta": 90.96, "gamma": 95.61}, "sites": [["Ra", "2i", 0.1998, 0.2757, 0.4267], ["Cu", "2i", 0.1821, 0.139, 0.9027], ["P", "2i", 0.2902, 0.696, 0.9033], ["P", "2i", 0.3051, 0.7648, 0.2751], ["O", "2i", 0.081, 0.8838, 0.2888], ["O", "2i", 0.0926, 0.8376, 0.919], ["O", "2i", 0.2265, 0.5381, 0.7505], ["O", "2i", 0.2709, 0.624, 0.0851], ["O", "2i", 0.2929, 0.6545, 0.4152], ["O", "2i", 0.4363, 0.1205, 0.718], ["O", "2i", 0.4364, 0.2122, 0.0963]], "relaxed_in": "r²SCAN+U (U = 3 eV on Cu)", "starting_structure": "a guess, made by putting other elements into another crystal's structure, with its cell estimated from like compounds, by learned potentials and a fit to DFT's volumes"}, "ground_state": {"method": "r²SCAN+U", "program": "our DFT code", "energy_above_hull_meV_per_atom": 0, "magnetic_order": "antiferromagnetic"}, "run_times": {"this_property": ["Our DFT code, r²SCAN+U single point with Bader charges (44 atoms, 72 k-points, spin-polarised): 2.5 min on 16 vCPUs (AMD EPYC)."]}}